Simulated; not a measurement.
{"title": "On SrF₂(111), one Sr atom takes 1 Me₂amd in exchange for the surface's halide", "sort": "ligand exchange", "process": "A model of a step in thermal atomic layer etching. Materials and reagents are varied systematically, so this pair needn't be a known or workable etch.", "surface": "SrF₂(111). The reacting atom is one of the top Sr atoms, chosen for its low coordination. It starts with 7 F as neighbours, of which no F is terminal.", "notation": "Each energy is that of its equation's right side less the left, so it's negative where energy is released. What isn't in square brackets is a gas. Me₂amd is N,N'-dimethylacetamidinate.", "series": [{"series": "On fluorides and fluorinated surfaces, a metal atom takes 1 Me₂amd in exchange for the surface's halide", "what_changes": "the surface", "here": "SrF₂(111)"}, {"series": "On the (111) face of a fluorite difluoride, a metal atom takes 1 Me₂amd in exchange for the surface's halide", "what_changes": "the compound", "here": "SrF₂"}, {"series": "On SrF₂(111), one Sr atom takes 1 of an anionic ligand in exchange for the surface's halide", "what_changes": "the ligand", "here": "Me₂amd"}, {"series": "On SrF₂(111), one Sr atom takes one Me₂amd after another", "what_changes": "their number", "here": 1}], "method": {"slab": "The slab was cut from the crystal, at r²SCAN+rVV10's lattice, as a stoichiometric and nonpolar one whose ending the learned potential PET-MAD chose. Both its sides were relaxed in r²SCAN+rVV10 before its lowest atoms were held. For this record DFT relaxed all but the 18 held atoms of the slab's 81 (Sr₂₇F₅₄), in a periodic cell of 12.23 by 12.23 Å at 60° (1.29 nm²) that is 27.5 Å high.", "dft": "Plane-wave PAW DFT in our DFT code, with a cutoff of 570 eV (around which the plane waves fade out), the Γ point alone, Gaussian smearing of 0.02 eV and a dipole correction. Each gas is one molecule in a box, at the same cutoff. Structures were converged on r²SCAN+rVV10's own forces, to 0.03 eV/Å unless a doubt says otherwise, by our optimiser, in which a learned potential only chooses the next point. Each energy is then a single point with a search for lower electronic states, magnetic ones included. The values in HSE06-D3(BJ), rev-vdW-DF2, RPBE and ωB97M-V are such single points on r²SCAN+rVV10's structures, and not those methods' own minima or saddles. RPBE has no dispersion term, so can put a state that dispersion binds, as it does a large adsorbed molecule, far too high.", "search": "Each changed surface was searched with the potential PET-MAD-S 1.6, learned from r²SCAN without spin, with D3(BJ) added, in 144 to 480 relaxations from random starts, short hot dynamics, ligands placed anew and hops of anions. Only forms in which every ligand is whole and bonded to the reacting atom, and no other metal atom has moved by over 1.6 Å, were counted. Those counts include a deeper search, from new starts and with more moves of anions, for the surface without its Sr atom and 2 F. The vacancy was also searched without the limit on moves, which gained 0.1 eV at most. Molecules' shapes and spins were searched with the learned potential OrbMol-v2. DFT relaxed the lowest one or few of each, and its own lowest is given. A lower form may exist.", "crystal": "The bulk crystal is SrF₂ in the space group Fm-3m, relaxed in r²SCAN+rVV10, with a 6×6×6 mesh of k-points."}, "known_errors": ["This sort missed our check against the temperatures at which chlorosilanes and TiCl₄ begin to etch fluoride powders, which tests only an order. Over 17 cases, the energy of an atom's whole removal from one flat face in r²SCAN+rVV10 put 28 of 38 like pairs (74%) in the measured order, where the mark was 75% and chance gives 50%. Those cases rest on seven slabs, and no other ligand or sort of surface was tested.", "A search with twice the effort and another seed led DFT to a form of one of the changed surfaces over 0.1 eV lower in 11 of 46 repeated cases (by up to 1.33 eV). Those repeats were made without any deeper search. On halides, slabs with 1.5 to 2.1 times the atoms changed 12 cases' energies by 0.076 eV on average (2.1% of their mean size), and by at most 0.22. VASP, on the same structures and where it found the same total moments, changed 26 cases' energies by 0.035 eV on average (1.3% of their mean size), and by at most 0.18. A finer k-mesh changed 24 cases' energies by 0.007 eV on average (0.2% of their mean size), and by at most 0.08.", "With two or more ligands on the atom, one search alone can miss a far lower form. ", "Molecules and crystals passed our check of the changes between like cases, against measured or tabulated enthalpies, which include the vibrations that these energies lack. r²SCAN+rVV10's mean errors, with their shares of the enthalpies' mean size, were 0.17 eV (5%) for 19 sublimations of halides, 0.10 eV (9%) for 13 gaseous dimers and adducts, 0.31 eV (33%) for 9 gas reactions that each exchange two to four F for Cl (half of it from InF₃ alone) and 0.33 eV (35%) for 4 reactions that form gaseous acetylacetonates. In the first two groups its values mostly lie above the enthalpies. On r²SCAN+rVV10's structures the four shares were 4, 8, 50 and 52% in HSE06-D3(BJ); 11, 10, 39 and 46% in rev-vdW-DF2; 43, 42, 41 and 53% in RPBE; 4, 5, 35 and 24% in ωB97M-V.", "Energies are electronic ones, extrapolated to no smearing, with no zero-point, thermal or entropy terms and no spin–orbit coupling. They hold for this slab and coverage, and the slab's size wasn't varied for this case.", "These are differences between minima. No barrier was calculated, nor any decomposition of the ligands, and each gas is the one written molecule, though some would condense or form larger ones."], "values": [{"quantity": "energy to take up the last ligand from its acid", "definition": "[the starting surface] + H(Me₂amd) → [the surface with 1 Me₂amd on its Sr atom and 1 F fewer] + HF", "eV": {"r²SCAN+rVV10": 1.4, "HSE06-D3(BJ)": 1.21, "rev-vdW-DF2": 1.43, "RPBE": 2.01, "ωB97M-V": 1.39}, "agreement": "The 4 methods with dispersion agree on the sign, and span 0.22 eV, or 16% of r²SCAN+rVV10's value. RPBE, without dispersion, has the same sign as r²SCAN+rVV10."}, {"quantity": "energy for the atom to leave with its ligands", "definition": "[the surface with 1 Me₂amd on its Sr atom and 1 F fewer] → [the surface without its Sr atom and 2 F] + SrF(Me₂amd)", "eV": {"r²SCAN+rVV10": 5.79, "HSE06-D3(BJ)": 5.77, "rev-vdW-DF2": 5.2, "RPBE": 3.55, "ωB97M-V": 5.85}, "agreement": "The 4 methods with dispersion agree on the sign, and span 0.65 eV, or 11% of r²SCAN+rVV10's value. RPBE, without dispersion, has the same sign as r²SCAN+rVV10."}, {"quantity": "energy for the atom to leave as its plain halide", "definition": "[the starting surface] → [the surface without its Sr atom and 2 F] + SrF₂", "eV": {"r²SCAN+rVV10": 6.8, "HSE06-D3(BJ)": 6.65, "rev-vdW-DF2": 6.22, "RPBE": 5.05, "ωB97M-V": 6.88}, "agreement": "The 4 methods with dispersion agree on the sign, and span 0.66 eV, or 10% of r²SCAN+rVV10's value. RPBE, without dispersion, has the same sign as r²SCAN+rVV10."}, {"quantity": "energy of the whole removal from this site", "definition": "[the starting surface] + H(Me₂amd) → [the surface without its Sr atom and 2 F] + SrF(Me₂amd) + HF", "eV": {"r²SCAN+rVV10": 7.19, "HSE06-D3(BJ)": 6.98, "rev-vdW-DF2": 6.63, "RPBE": 5.56, "ωB97M-V": 7.24}, "agreement": "The 4 methods with dispersion agree on the sign, and span 0.61 eV, or 8% of r²SCAN+rVV10's value. RPBE, without dispersion, has the same sign as r²SCAN+rVV10."}, {"quantity": "energy of the whole removal from the bulk crystal", "definition": "[one Sr atom's share of the bulk crystal] + H(Me₂amd) → SrF(Me₂amd) + HF", "eV": {"r²SCAN+rVV10": 5.03, "HSE06-D3(BJ)": 4.91, "rev-vdW-DF2": 4.61, "RPBE": 3.8, "ωB97M-V": 5.0}, "agreement": "The 4 methods with dispersion agree on the sign, and span 0.42 eV, or 8% of r²SCAN+rVV10's value. RPBE, without dispersion, has the same sign as r²SCAN+rVV10."}], "states": {"about": "All of these are r²SCAN+rVV10's, unless a key names another method. An atom's number is its place in the cell, and a bonded neighbour is any atom within about 1.3 times the sum of the covalent radii. A slab's gap and edges are those of the whole thin slab at its k-points, surface states and underside included, so they aren't the material's own. Where a molecule has no bound empty level, its LUMO is a state of its box. The dipole is the whole cell's, and is positive where its positive end is on top. Numbers differ from state to state. Positions are those of the reacting atom, its ligands and their bonded neighbours, or of the atoms around a vacancy, with the vacuum along +z.", "each": [{"state": "the starting surface", "formula": "Sr₂₇F₅₄", "bonded_neighbours_Å": {"Sr21": "F45 2.47, F70 2.49, F71 2.49, F65 2.49, F43 2.50, F63 2.50, F44 2.50"}, "bonds_that_tie_it_to_the_surface_Å": {"Sr21": [2.47, 2.49, 2.49, 2.49, 2.5, 2.5, 2.5]}, "bader_charges_e": {"Sr21": 1.72}, "gap_eV": {"r²SCAN+rVV10": 7.2, "HSE06-D3(BJ)": 8.32}, "band_edges_from_the_vacuum_eV": {"r²SCAN+rVV10": {"highest_filled": -8.15, "lowest_empty": -0.95}, "HSE06-D3(BJ)": {"highest_filled": -9.22, "lowest_empty": -0.9}}, "dipole_e_Å": 0.0, "positions_Å": "Sr21 10.19 3.53 13.45; F43 10.19 1.17 12.61; F44 12.23 4.70 12.61; F45 10.19 3.53 10.98; F63 8.15 4.70 12.61; F65 12.23 2.35 14.26; F70 10.19 5.88 14.25; F71 8.15 2.35 14.26"}, {"state": "the surface with 1 Me₂amd on its Sr atom and 1 F fewer", "formula": "Sr₂₇C₄H₉N₂F₅₃", "other_starts_relaxed_by_dft_lie_higher_by_eV": [0.0], "bonded_neighbours_Å": {"Sr21": "F69 2.46, F64 2.48, F44 2.48, F43 2.48, F62 2.49, F45 2.52, N81 2.80"}, "bonds_that_tie_it_to_the_surface_Å": {"Sr21": [2.46, 2.48, 2.48, 2.48, 2.49, 2.52]}, "ligands'_bonds_to_metal_atoms_Å": ["Me₂amd: N81–Sr19 2.81, N81–Sr21 2.80, N85–Sr24 2.53, C86–Sr24 3.10"], "rise_from_its_starting_place_Å": 0.07, "bader_charges_e": {"Sr21": 1.71, "N81": -1.29, "N85": -1.31, "sum over the ligands": -0.81}, "gap_eV": {"r²SCAN+rVV10": 3.69, "HSE06-D3(BJ)": 4.25}, "band_edges_from_the_vacuum_eV": {"r²SCAN+rVV10": {"highest_filled": -4.5, "lowest_empty": -0.82}, "HSE06-D3(BJ)": {"highest_filled": -5.04, "lowest_empty": -0.79}}, "dipole_e_Å": 0.1, "positions_Å": "Sr19 6.11 3.56 13.53; Sr20 8.16 7.08 13.41; Sr21 10.20 3.57 13.52; Sr24 8.15 -0.14 13.42; F43 10.08 1.24 12.67; F44 12.23 4.68 12.61; F45 10.19 3.53 11.00; F62 8.15 4.66 12.62; F64 12.23 2.35 14.27; F69 10.21 5.93 14.21; N81 8.17 3.34 15.43; C82 8.18 4.61 16.15; C83 8.30 2.25 16.20; C84 8.55 2.39 17.69; N85 8.20 1.05 15.65; C86 8.27 -0.11 16.52; H87 7.79 5.39 15.49; H88 7.52 4.62 17.02; H89 9.17 4.94 16.48; H90 9.04 1.51 18.10; H91 7.61 2.52 18.23; H92 9.17 3.26 17.91; H93 8.02 -1.01 15.95; H94 9.27 -0.29 16.95; H95 7.55 -0.08 17.35"}, {"state": "H(Me₂amd)", "formula": "C₄H₁₀N₂", "other_starts_relaxed_by_dft_lie_higher_by_eV": [0.05], "bonded_neighbours_Å": {"H1": "N2 1.00"}, "bader_charges_e": {"H1": 0.39, "N6": -1.24}}, {"state": "HF", "formula": "HF", "bonded_neighbours_Å": {"H1": "F2 0.92"}, "bader_charges_e": {"H1": 0.72, "F2": -0.72}}, {"state": "the surface without its Sr atom and 2 F", "formula": "Sr₂₆F₅₂", "other_starts_relaxed_by_dft_lie_higher_by_eV": [0.28, 0.48], "bonded_neighbours_Å": {"F62": "Sr20 2.35, Sr19 2.44, Sr18 2.46", "F42": "Sr26 2.36, Sr23 2.44, Sr8 2.46", "F43": "Sr21 2.41, Sr24 2.41, Sr9 2.51", "F44": "Sr9 2.38, Sr18 2.38, Sr8 2.38", "F68": "Sr19 2.34, Sr23 2.34", "Sr20": "F62 2.35, F50 2.39, F51 2.41, F69 2.43, F52 2.46, F65 2.49", "Sr26": "F42 2.36, F50 2.38, F53 2.41, F63 2.43, F56 2.46, F65 2.48", "Sr24": "F58 2.36, F61 2.40, F43 2.41, F67 2.44, F56 2.46, F64 2.47"}, "gap_eV": {"r²SCAN+rVV10": 5.98, "HSE06-D3(BJ)": 7.01}, "dipole_e_Å": 0.24, "positions_Å": "Sr20 8.00 7.05 13.36; Sr24 8.29 14.25 13.37; Sr26 6.03 10.44 13.36; F42 4.12 11.61 12.62; F43 6.28 15.40 12.67; F44 10.20 3.54 10.73; F62 8.04 4.81 12.62; F68 7.66 2.07 14.63"}, {"state": "SrF(Me₂amd)", "formula": "SrC₄H₉N₂F", "bonded_neighbours_Å": {"Sr1": "F2 2.13, N7 2.46, N3 2.46, C5 2.87"}, "bader_charges_e": {"Sr1": 1.65, "F2": -0.85, "N3": -1.32, "N7": -1.32}, "homo_lumo_gap_eV": {"r²SCAN+rVV10": 3.53, "HSE06-D3(BJ)": 3.78}, "positions_Å": "Sr1 9.47 8.13 8.68; F2 8.87 6.20 9.35; N3 8.18 10.11 7.99; C4 7.17 10.64 7.10; C5 8.66 10.86 8.98; C6 8.19 12.28 9.22; N7 9.57 10.32 9.79; C8 10.08 11.11 10.89; H9 6.89 9.87 6.38; H10 6.24 10.93 7.62; H11 7.50 11.51 6.52; H12 9.04 12.96 9.24; H13 7.71 12.35 10.20; H14 7.48 12.62 8.47; H15 9.31 11.43 11.59; H16 10.79 10.50 11.46; H17 10.62 12.01 10.57"}, {"state": "SrF₂", "formula": "SrF₂", "bonded_neighbours_Å": {"Sr1": "F3 2.11, F2 2.11"}, "bader_charges_e": {"Sr1": 1.68, "F3": -0.84}}]}, "run_times": ["r²SCAN+rVV10 relaxation in our DFT code, with the learned potential PET-MAD choosing the steps, 9 runs (78 to 95 atoms): 25 to 84 s each on 16 vCPUs (AMD EPYC).", "r²SCAN+rVV10 single point in our DFT code, with a search for lower electronic states, 9 runs (78 to 95 atoms): 33 to 71 s each on 16 vCPUs (AMD EPYC).", "search for low forms with the learned potential PET-MAD and D3(BJ), 5 runs (78 to 95 atoms): 1,182 to 2,594 s each on 16 vCPUs (AMD EPYC, Intel Xeon).", "search for low forms with the learned potential PET-MAD and D3(BJ) (81 atoms): 1,567 s on 32 vCPUs (AMD EPYC).", "rev-vdW-DF2 single point in our DFT code, with a search for lower electronic states, 4 runs (78 to 95 atoms): 29 to 43 s each on 16 vCPUs (AMD EPYC).", "RPBE single point in our DFT code, with a search for lower electronic states, 4 runs (78 to 95 atoms): 20 to 242 s each on 16 vCPUs (AMD EPYC, Intel Xeon).", "HSE06-D3(BJ) single point in our DFT code, with a search for lower electronic states, 3 runs (78 to 81 atoms): 13 to 14 s each on one H200.", "ωB97M-V single point in our DFT code, with a search for lower electronic states, 2 runs (78 to 81 atoms): 20 to 23 s each on one H200.", "HSE06-D3(BJ) single point in our DFT code, with a search for lower electronic states (95 atoms): 302 s on 16 vCPUs (Intel Xeon).", "ωB97M-V single point in our DFT code, with a search for lower electronic states (95 atoms): 2,301 s on 16 vCPUs (Intel Xeon).", "search for a molecule's low forms with the learned potential OrbMol-v2, 4 runs (2 to 17 atoms): 8 to 80 s each on 8 vCPUs (AMD EPYC, Intel Xeon).", "r²SCAN+rVV10 relaxation of a molecule in our DFT code, with the learned potential OrbMol-v2 choosing the steps, 5 runs (2 to 17 atoms): 12 to 42 s each on 16 vCPUs (AMD EPYC).", "r²SCAN+rVV10 single point of a molecule in our DFT code, with a search for lower electronic states, 4 runs (2 to 16 atoms): 29 to 47 s each on 8 vCPUs (AMD EPYC).", "rev-vdW-DF2 single point of a molecule in our DFT code, with a search for lower electronic states, 3 runs (2 to 16 atoms): 18 to 47 s each on 8 vCPUs (AMD EPYC).", "RPBE single point of a molecule in our DFT code, with a search for lower electronic states, 3 runs (2 to 16 atoms): 9 to 29 s each on 8 vCPUs (AMD EPYC).", "HSE06-D3(BJ) single point of a molecule in our DFT code, with a search for lower electronic states, 2 runs (16 to 17 atoms): 27 to 75 s each on 16 vCPUs (AMD EPYC, AMD EPYC 9755).", "ωB97M-V single point of a molecule in our DFT code, with a search for lower electronic states, 2 runs (16 to 17 atoms): 129 to 206 s each on 16 vCPUs (AMD EPYC, Intel Xeon 6975P-C).", "HSE06-D3(BJ) single point of a molecule in our DFT code, with a search for lower electronic states, 2 runs (2 to 3 atoms): 19 to 25 s each on 8 vCPUs (AMD EPYC).", "ωB97M-V single point of a molecule in our DFT code, with a search for lower electronic states, 2 runs (2 to 3 atoms): 66 to 75 s each on 8 vCPUs (AMD EPYC).", "ωB97M-V single point in our DFT code, with a search for lower electronic states (78 atoms): 22 s on one H100.", "r²SCAN+rVV10 single point of a molecule in our DFT code, with a search for lower electronic states (17 atoms): 68 s on 16 vCPUs (Intel Xeon).", "rev-vdW-DF2 single point of a molecule in our DFT code, with a search for lower electronic states (17 atoms): 46 s on 16 vCPUs (AMD EPYC).", "RPBE single point of a molecule in our DFT code, with a search for lower electronic states (17 atoms): 63 s on 16 vCPUs (Intel Xeon).", "r²SCAN+rVV10 single point of the bulk crystal in our DFT code, with a search for lower electronic states (3 atoms): 4 s on 16 vCPUs (AMD EPYC).", "rev-vdW-DF2 single point of the bulk crystal in our DFT code, with a search for lower electronic states (3 atoms): 4 s on 16 vCPUs (AMD EPYC).", "RPBE single point of the bulk crystal in our DFT code, with a search for lower electronic states (3 atoms): 3 s on 16 vCPUs (AMD EPYC).", "HSE06-D3(BJ) single point of the bulk crystal in our DFT code, with a search for lower electronic states (3 atoms): 30 s on 16 vCPUs (AMD EPYC).", "ωB97M-V single point of the bulk crystal in our DFT code, with a search for lower electronic states (3 atoms): 18 s on one H200."]}